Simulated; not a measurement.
{"formula": "CoPtSbO6", "space_group": "P4_2nm", "property": "electric field gradients and quadrupole couplings", "method": {"name": "r²SCAN+U (U = 2.3 eV on Co)", "program": "dft", "known_error": "In our tests on 74 crystals, none a known magnet or with a U, 83 quadrupole couplings lay typically 10% from the measured ones, but small ones can be far off, and in four salts with nearly degenerate d orbitals Fe's Mössbauer splittings were mostly 1.6 to 3 times too large."}, "notes": ["The gradients are for atoms at rest. Vzz is the tensor's principal value of largest size. A coupling is the size of eQVzz/h, for the isotope's tabulated quadrupole moment Q (Stone, IAEA, INDC(NDS)-0833, 2021). A site's number counts its element's sites in the structure's order.", "Spin–orbit coupling is left out, which can move the gradients at and beside Pt and Sb. In our tests it moved some heavy elements' by next to nothing, and Bi's in Bi₂Se₃ by over half.", "The gradients are those of the magnetic state, whose order, uneven filling of the orbitals or slight distortion can give a site a gradient or an asymmetry that the structure's symmetry forbids. Where it makes a site's atoms differ, the largest is given. An NQR line leaves out the hyperfine field of that order, which would split it.", "The remaining notes are on the crystal's structure and ground state.", "In our tests on oxides, the gap in r²SCAN with a U missed measured ones by 0.5 eV on average, and was about as often too wide as too narrow.", "r²SCAN+U can choose the wrong magnetic order, or give one to a crystal that really has none."], "caution": "Some of these results are doubtful; see the notes after them.", "values": {"sites": {"Co": {"Vzz_1e21_V_per_m2": 19.6, "asymmetry": 0.09, "isotope": "59Co", "quadrupole_coupling_size_MHz": 199, "highest_NQR_line_MHz": 42.6}, "Pt": {"Vzz_1e21_V_per_m2": null}, "Sb": {"Vzz_1e21_V_per_m2": 5.79, "asymmetry": 0.64, "Vzz_axis": "at right angles to c", "isotope": "121Sb", "quadrupole_coupling_size_MHz": 76.0, "highest_NQR_line_MHz": 21.3}, "O1": {"Vzz_1e21_V_per_m2": -12.2, "asymmetry": 0.81, "isotope": "17O", "quadrupole_coupling_size_MHz": 7.54, "highest_NQR_line_MHz": 2.06}, "O2": {"Vzz_1e21_V_per_m2": -12.5, "asymmetry": 0.77, "isotope": "17O", "quadrupole_coupling_size_MHz": 7.74, "highest_NQR_line_MHz": 2.13}, "O3": {"Vzz_1e21_V_per_m2": -14.1, "asymmetry": 0.39, "isotope": "17O", "quadrupole_coupling_size_MHz": 8.72, "highest_NQR_line_MHz": 2.54}}}, "structure": {"cell": {"a": 4.573, "c": 9.337}, "sites": [["Co", "2a", 0, 0, 0], ["Pt", "2a", 0, 0, 0.335], ["Sb", "2a", 0, 0, 0.6698], ["O", "4c", 0.1917, 0.1917, 0.1668], ["O", "4c", 0.1927, 0.1927, 0.8354], ["O", "4c", 0.1945, 0.1945, 0.503]], "relaxed_in": "r²SCAN+U (U = 2.3 eV on Co)", "starting_structure": "a guess, made by putting other elements into another crystal's structure, and relaxing or resizing it with learned potentials"}, "ground_state": {"method": "r²SCAN+U", "program": "dft", "energy_above_hull_meV_per_atom": 12, "magnetic_order": "antiferromagnetic", "kind_of_order_is_decided_in_this_method": false}, "notes_on_the_results": {"notes": ["In 10²¹ V/m², Vzz comes out as −7.62 (asymmetry 0.16) at Pt. That isn't given as a value, since it's what is left of large parts that cancel, on which our codes have disagreed.", "By Löwdin's projections, Sb's p orbital along the axis of Vzz holds 0.57 electrons, and the two across it 0.58 each on average. These counts move charge from anions to cations, so they compare only between sites with like neighbours, and to about 0.03 electron. In our tests an imbalance of under 0.2 electron followed the gradient poorly.", "Where the asymmetry is near 1, Vzz's sign and axis say little.", "The remaining notes are on the crystal's structure and ground state.", "The electrons with a U may settle in several states, and this is the lowest that a search found in this cell."]}, "run_times": {"this_property": ["r²SCAN+U single point with electric field gradients (36 atoms, 96 k-points, spin-polarised): 71 s on 16 vCPUs (AMD EPYC).", "r²SCAN+U single point (36 atoms, 96 k-points, spin-polarised): 1.7 min on 16 vCPUs (AMD EPYC).", "Together these used 46 vCPU-minutes."]}}